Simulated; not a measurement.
{"material": "amorphous Si₄₃Al₂₃Sc₂₃Y₁₁ oxynitride with 26% N", "family": "silicate, aluminate and oxynitride glasses", "design": {"Al": 23, "Mg": 0, "Sr": 0, "La": 0, "Y": 11, "Sc": 23, "Ta": 0, "Ti": 0, "nitrogen": 26}, "nominal_atomic_percent": {"Si": 17.08, "Al": 9.13, "Sc": 9.13, "Y": 4.37, "O": 44.61, "N": 15.67}, "method": "A learned potential (a NEP fitted to r²SCAN) cooled 16 melts of about 400 atoms from 3776 K at 7 K/ps in LAMMPS. Anions were kept from pairing in the melts, and any percentage of N in the name is of the anions. The densities and neighbours are the potential's, at 300 K, over the 16 that stayed amorphous. The mean coordination counts the anions around a cation, which lie within 2.4 Å of Al, 2.75 Å of Sc, 2.1 Å of Si and 3 Å of Y, or 0.1 Å more for nitrogen. The neighbours are counted in the same way. The rest are means over small cells, which the potential quenched faster. r²SCAN in the DFT code relaxed the atoms without spin, in a cell whose volume the potential had set, and HSE06 was run on the result. A gap lies between a cell's highest filled and lowest empty levels at Γ, so tail and defect states count. The formation energy is from the elements' crystals and O₂ and N₂ molecules, with no correction. The quench is many orders of magnitude faster than any real melt's, and the glass has no hydrogen or pores, so a deposited film may be denser or lighter. This composition may crystallise, unmix or lose nitrogen when it is really melted.", "check_against_measurements": {"summary": "This method's density was compared with 56 measurements on bulk silicate, aluminate and oxynitride glasses, of which 23 were new after the potential's last refit. It was 4% low on average and 11% low at worst, in the only glass with Ta, and a change between two glasses was off by 3.7% (root mean square). Only one glass had Ti, and every one with nitrogen also had Mg, Sr, Sc, Y or La. The number density is the same quantity over the known mean mass, so it has the same errors. No deposited film was compared, and nor was any gap, formation energy or coordination number.", "properties": {"density": {"bar": "met", "least_change_taken_as_resolved": "8%"}, "number density": {"bar": "met", "least_change_taken_as_resolved": "8%"}}}, "density_g_per_cm3": {"mean": 3.291, "standard_error": 0.01}, "atoms_per_nm3": {"mean": 80.594, "standard_error": 0.231}, "mean_coordination": {"mean": 4.747, "standard_error": 0.005}, "formation_energy_ev_per_atom": {"mean": -2.707, "standard_error": 0.013}, "r2scan_gap_ev": {"mean": 3.383, "standard_error": 0.06}, "hse06_gap_ev": {"mean": 4.475, "standard_error": 0.072}, "each_glass_density_g_per_cm3": [3.244, 3.316, 3.286, 3.347, 3.33, 3.276, 3.312, 3.357, 3.246, 3.286, 3.22, 3.287, 3.322, 3.308, 3.241, 3.276], "neighbours": {"Al": {"O": {"number": 3.137, "distance_angstrom": 1.815}, "N": {"number": 1.103, "distance_angstrom": 1.893}}, "Sc": {"O": {"number": 4.519, "distance_angstrom": 2.175}, "N": {"number": 1.235, "distance_angstrom": 2.273}}, "Si": {"O": {"number": 2.347, "distance_angstrom": 1.653}, "N": {"number": 1.663, "distance_angstrom": 1.72}}, "Y": {"O": {"number": 5.296, "distance_angstrom": 2.38}, "N": {"number": 1.286, "distance_angstrom": 2.506}}}, "small_cells": {"asked": 6, "relaxed": 6, "with_hse06": 6, "whose_relaxation_ended_early": 0, "with_crystalline_order": 0}, "run_times": ["a learned potential's quench at 7 K/ps in LAMMPS, 4 melts to a run, 4 runs (398 to 403 atoms): 3,442 to 3,488 s each on 4 vCPUs (Intel Xeon).", "a learned potential's quench of 6 small cells in LAMMPS (78 atoms): 319 s on 4 vCPUs (AMD EPYC).", "r²SCAN relaxation, 6 runs (78 to 83 atoms): 35 to 73 s each on 16 vCPUs (AMD EPYC).", "r²SCAN single point, 6 runs (78 to 83 atoms): 5 to 12 s each on 16 vCPUs (AMD EPYC, Intel Xeon).", "HSE06 single point, 6 runs (78 to 83 atoms): 18 to 28 s each on 16 vCPUs (AMD EPYC, Intel Xeon)."]}